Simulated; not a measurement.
{"formula": "Ti2FeNi", "space_group": "P4/mmm", "property": "plasma frequency and Fermi velocity", "method": {"name": "r²SCAN", "program": "The DFT code and BoltzTraP2 26.3.1", "known_error": "In our tests on 28 metals, its plasma frequencies missed the measured ones by 13% in the median and were mostly too high, most of all in the magnets Fe and FeSn, at 1.7 and 2.6 times the measured."}, "notes": ["BoltzTraP2 interpolated the bands from 354 irreducible k-points. The sums over the Fermi surface are at 300 K, without spin–orbit coupling. The plasma frequency is Drude's, unscreened. All electrons are taken to have one mean free path λ, which isn't calculated. Correlations that make electrons heavier are left out.", "These are the figures of the magnetic order that is given, and can change much with that order.", "The remaining notes are on the crystal's structure and ground state.", "r²SCAN puts the magnetic metals Cr, Fe and Co too low in energy beside many of their compounds, so one that has been made can seem unstable, most of all where that element is among its competing phases.", "r²SCAN can give a metal moments that are too large, or that the real one lacks, and can choose the wrong order."], "caution": "The crystal's structure or ground state is in some doubt; see the notes after the results.", "values": {"plasma_frequency_eV": 5.21, "rms_fermi_velocity_1e5_m_per_s": 3.87, "resistivity_times_mean_free_path_1e-16_ohm_m2": 7.55, "lowest_plasma_frequency_eV": 5.15, "highest_plasma_frequency_eV": 5.24, "resistivity_times_mean_free_path_along_best_axis_1e-16_ohm_m2": 7.4, "resistivity_times_mean_free_path_along_worst_axis_1e-16_ohm_m2": 7.88, "spin_polarisation_of_current_percent": 35}, "structure": {"cell": {"a": 3.006, "c": 5.897}, "sites": [["Ti", "2g", 0, 0, 0.2451], ["Fe", "1c", 0.5, 0.5, 0], ["Ni", "1d", 0.5, 0.5, 0.5]], "relaxed_in": "r²SCAN", "starting_structure": "a calculated one from the Alexandria database"}, "ground_state": {"method": "r²SCAN", "program": "dft", "energy_above_hull_meV_per_atom": 21, "magnetic_order": "ferromagnetic", "kind_of_order_is_decided_in_this_method": false}, "notes_on_the_results": {"notes": ["The plasma frequency is 5.24 eV in the ab plane and 5.15 along c, with a root mean square of 5.21.", "The resistivity times λ is 7.40 × 10⁻¹⁶ Ω m² in the ab plane and 7.88 along c, with a harmonic mean of 7.55.", "The mean plasma frequency is 4.27 eV for the majority spin and 2.97 eV for the minority spin, which add in squares. In these sums the two spins have 0.42 and 0.51 states per eV and atom, with root-mean-square velocities of 4.73 and 2.98 × 10⁵ m/s. With one relaxation time, the current's spin polarisation is 35%, in favour of the majority spin.", "The remaining notes are on the crystal's structure and ground state.", "The magnetic order is undecided, since the lowest states are too close to rank with confidence."]}, "run_times": {"this_property": ["r²SCAN single point with band energies (4 atoms, 3,872 k-points, bands at 135 k-points, spin-polarised): 25 s on 4 vCPUs (AMD EPYC).", "r²SCAN single point with band energies, 2 runs (4 atoms, 3,872 k-points, spin-polarised): 12 s (bands at 354 k-points) and 13 s (bands at 320 k-points) on 16 vCPUs (AMD EPYC).", "BoltzTraP2, band interpolation and Boltzmann transport, 2 runs (4 atoms, 9 bands): 8 s (135 irreducible k-points) and 10 s (354 irreducible k-points) on 4 vCPUs (AMD EPYC).", "Together these used 9.5 vCPU-minutes."]}}